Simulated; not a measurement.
{"formula": "Sr6Ga2N", "space_group": "P2_1/c", "property": "relaxed structure and formation energy", "method": {"name": "r²SCAN", "program": "dft", "known_error": "On alloys and other crystals with few anions or none in our tests, it missed measured formation enthalpies by 0.05 eV per atom and volumes by 1.5% on average. Its competing phases and elements may have used any of our builds. Put on one zero, their energies agreed within 0.13 meV per atom in nine of ten, but about one magnetic run in fifty ended in another state."}, "notes": ["The hull is built from a list of measured and predicted phases of these elements, in the same method. Most of those were relaxed by a learned potential and then loosely by DFT, which in a few left the potential's cell as it was.", "A label such as Sr1 counts that element's sites, in the structure's order.", "The formation energy is relative to fcc Sr (ferromagnetic in r²SCAN, unlike the real metal; the moments lower that metal by about 8 meV per Sr atom), α-Ga and N₂ molecules.", "Our list of phases has no other structure of this formula, so none was compared."], "caution": "Some of these results are doubtful; see the notes after them.", "values": {"formation_energy_eV_per_atom": -0.443, "energy_above_hull_meV_per_atom": 14, "cohesive_energy_eV_per_atom": 2.8, "band_gap_eV": 0.0, "states_at_fermi_level_per_eV_per_atom": 0.17, "unenhanced_sommerfeld_coefficient_mJ_per_K2_per_mol_of_atoms": 0.4, "density_g_per_cm3": 3.68, "volume_Å3_per_atom": 34.03, "magnetic_order": "antiferromagnetic", "kind_of_order_is_decided_in_this_method": false, "net_moment_μB_per_formula_unit": 0.0, "dimensions_of_bonding": 3, "is_polar": false, "nearest_neighbours_Å": {"Sr–N": 2.57, "Sr–Ga": 3.25}, "neighbours": {"Sr1": "1 N at 2.61 Å and 2 Ga at 3.25 and 3.29 Å", "Sr2": "1 N at 2.60 Å, 3 Ga (1 at 3.31, 1 at 3.60 and 1 at 3.68 Å) and 4 Sr (1 at 3.62, 2 at 3.68 and 1 at 3.70 Å)", "Sr3": "1 N at 2.57 Å, 3 Ga (1 at 3.28, 1 at 3.54 and 1 at 3.75 Å) and 4 Sr at 3.62 to 3.70 Å", "Ga": "8 Sr at 3.25 to 3.75 Å", "N": "6 Sr (2 at 2.57, 2 at 2.60 and 2 at 2.61 Å) [NSr₆ octahedron]"}, "lowest_mixture_of_other_formulas": [{"formula": "Sr8Ga7", "space_group": "P2_13", "share_of_atoms": 0.476, "formation_energy_eV_per_atom": -0.481, "structure_is_from": "the Materials Project"}, {"formula": "Sr2N", "space_group": "R-3m", "share_of_atoms": 0.333, "formation_energy_eV_per_atom": -0.683, "structure_is_from": "the Materials Project"}, {"formula": "Sr", "share_of_atoms": 0.191}], "energy_above_that_mixture_meV_per_atom": 14}, "structure": {"cell": {"a": 7.263, "b": 7.701, "c": 13.111, "beta": 123.34}, "sites": [["Sr", "4e", 0.1439, 0.0205, 0.231], ["Sr", "4e", 0.219, 0.7135, 0.0413], ["Sr", "4e", 0.3325, 0.1816, 0.0423], ["Ga", "4e", 0.2719, 0.0662, 0.7478], ["N", "2a", 0, 0, 0]], "relaxed_in": "r²SCAN", "before_relaxation": {"source": "a calculated one from the Alexandria database", "space_group": "P2_1/c", "cell": {"a": 7.371, "b": 8.166, "c": 12.653, "beta": 123.49}, "sites": [["Sr", "4e", 0.1292, 0.0284, 0.2345], ["Sr", "4e", 0.2088, 0.7152, 0.0514], ["Sr", "4e", 0.3451, 0.1635, 0.0511], ["Ga", "4e", 0.2803, 0.0906, 0.7464], ["N", "2a", 0, 0, 0]]}}, "notes_on_the_results": {"notes": ["DFT reaches this structure both by itself and after a learned potential has taken the relaxation's first steps. No distortion of lower symmetry was looked for, except any that an order of spins or orbitals brings, so the crystal may be unstable against one.", "The states at the Fermi level are averaged over about 0.1 eV. Its bands overlap so little that this average may be what gives it most of them, so they and the Sommerfeld coefficient are only rough.", "The relaxed crystal is itself among the listed phases, one from Alexandria.", "The magnetic order is undecided, since the lowest states are too close to rank with confidence. DFT often gives a metal weak moments that the real one lacks, so this one's may not be real.", "Any gap is under 0.05 eV, as the valence and conduction bands touch or nearly do."]}, "run_times": {"relaxation_and_ground_state": ["The learned potential PET-MAD, first guess at the structure, which DFT may not use (18 atoms): 17 s on 4 vCPUs (AMD EPYC).", "r²SCAN single point, 2 runs (18 atoms, 18 k-points, spin-polarised): 42 to 44 s each on 4 vCPUs.", "r²SCAN single point, 23 runs: from 11 s (18 atoms, 72 k-points, light settings) to 2.1 min (18 atoms, 72 k-points, spin-polarised, light settings) on 16 vCPUs (AMD EPYC), summing to 18 min.", "r²SCAN relaxation, 3 runs (spin-polarised): from 22 s (18 atoms, 24 k-points, 4 steps) to 3.7 min (36 atoms, 36 k-points, 10 steps) on 16 vCPUs (AMD EPYC), summing to 5.1 min.", "r²SCAN single point, 3 runs (18 atoms, 72 k-points, spin-polarised, light settings): 2.4 to 6.1 min each on 16 vCPUs (AMD EPYC), summing to 13 min.", "r²SCAN single point with band energies, 2 runs (36 atoms, 80 k-points, spin-polarised): 87 s (bands at 20 k-points) and 4.3 min (bands at 93 k-points) on 16 vCPUs (AMD EPYC).", "Together these used 11 vCPU-hours."]}}